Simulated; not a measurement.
{"formula": "Hf3CoRh2", "space_group": "P4/mmm", "property": "orbital make-up of the electronic states", "method": {"name": "r²SCAN, with Löwdin's projections of the states", "program": "our DFT code", "known_error": "In our tests on 61 crystals, our DFT code and VASP agreed within 0.05 eV on a centre and 1 point on a share nine times in ten, but another choice of orbitals often changes a share by 10 to 60% of itself, and typically moves a centre by 0.1 eV, or by 0.3 for an early metal's d and 0.7 for a metal's p."}, "notes": ["Our DFT code projects the states on free atoms' orbitals, made orthogonal by Löwdin's method, and our own script averages over energy, so counts and shares are approximate.", "A shell's centre is the mean energy of the middle 80% of its filled states, over all its element's atoms, and its marks are the means around their 10% and 90% points. Its count includes its share of the bonds, so a formally empty shell has one too.", "Energies are from the Fermi level, and states are counted down to −12 eV, or −17 for Hf 5d. A shell may have gaps between its marks, so its centre is a mean and needn't be a level. Weight in a distant band can pull a mark far out, and the centre too.", "Densities of states are of both spins, and are converged to about 5%, except beside narrow peaks and in dips. Those at the Fermi level are averaged over about 0.1 eV, so beside a steep edge they take in its tail.", "The rest of the states lies in shells that aren't named, such as most elements' outer s, or in no orbital, as between the atoms. Most metals' empty p shells aren't projected on, so their neighbours' counts and shares take in part of that weight.", "These states are calculated without spin–orbit coupling, which would split Hf 5d.", "The remaining notes are on the crystal's structure and ground state.", "r²SCAN puts the magnetic metals Cr, Fe and Co too low in energy beside many of their compounds, so one that has been made can seem unstable, most of all where that element is among its competing phases.", "r²SCAN can give a metal moments that are too large, or that the real one lacks, and can choose the wrong order."], "structure": {"cell": {"a": 3.24, "c": 9.619}, "sites": [["Hf", "1a", 0, 0, 0], ["Hf", "2g", 0, 0, 0.3383], ["Co", "1d", 0.5, 0.5, 0.5], ["Rh", "2h", 0.5, 0.5, 0.1659]], "relaxed_in": "r²SCAN", "starting_structure": "a calculated one from the Alexandria database"}, "values": {"filled_shells": {"Hf 5d": {"electrons_per_atom": 3.0, "centre_eV": -3.04, "lower_mark_eV": -5.0, "upper_mark_eV": -0.6}, "Co 3d": {"electrons_per_atom": 7.7, "centre_eV": -2.68, "lower_mark_eV": -4.2, "upper_mark_eV": -1.6}, "Rh 4d": {"electrons_per_atom": 8.3, "centre_eV": -3.47, "lower_mark_eV": -4.9, "upper_mark_eV": -1.8}}, "states_at_the_fermi_level_per_eV_per_atom": 0.6, "mean_states_per_eV_per_atom_in_ranges_from_the_fermi_level": {"−1.5 to 0 eV": 0.45, "−0.3 to 0 eV": 0.58, "0 to 0.3 eV": 0.72, "0 to 1.5 eV": 0.99}, "shares_at_the_fermi_level_percent": {"Hf 5d": 50, "Rh 4d": 28, "Co 3d": 6, "the rest": 16}, "states_at_the_fermi_level_per_eV_per_atom_of_its_element": {"Hf 5d": 0.6, "Co 3d": 0.2, "Rh 4d": 0.5}}, "ground_state": {"method": "r²SCAN", "program": "our DFT code", "energy_above_hull_meV_per_atom": 36, "magnetic_order": "antiferromagnetic"}, "notes_on_the_results": {"notes": ["Within 1.5 eV of the Fermi level the density of states, per eV and atom and averaged over about 0.1 eV, is highest (1.37) at +1.15 eV. Within 1.5 eV of the Fermi level it is lowest (0.29) at −1.05 eV."]}, "run_times": {"this_property": ["Our DFT code, r²SCAN single point with density of states (12 atoms, 363 k-points, 1,600-point k-mesh for the density of states, spin-polarised): 65 s on 16 vCPUs (AMD EPYC)."]}}